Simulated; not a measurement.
{"formula": "Bi4MgO8", "space_group": "P1", "property": "band gap under pressure", "method": {"name": "r²SCAN, from cells of slightly less and more volume with the shape and atoms relaxed, at 0 K", "program": "dft", "known_error": "In our tests of r²SCAN on nine mostly stiff crystals without moments, the gap's dE/d ln V was on average 1.0 eV from the measured one and its dE/dP 7 meV per GPa, though a soft crystal's error per GPa can be many times that."}, "notes": ["The slopes leave out spin–orbit coupling, which can change them.", "The remaining notes are on the crystal's structure and ground state.", "The gap in r²SCAN is typically 20 to 30% too narrow, by our tests."], "caution": "Some of these results are doubtful; see the notes after them.", "structure": {"cell": {"a": 5.727, "b": 6.18, "c": 6.468, "alpha": 107.2, "beta": 89.02, "gamma": 111.44}, "sites": [["Bi", "1a", 0, 0, 0], ["Bi", "1a", 0.2276, 0.4653, 0.6686], ["Bi", "1a", 0.4481, 0.9224, 0.2748], ["Bi", "1a", 0.7854, 0.5751, 0.418], ["Mg", "1a", 0.6563, 0.3473, 0.9085], ["O", "1a", 0.2316, 0.7715, 0.9631], ["O", "1a", 0.1725, 0.678, 0.4337], ["O", "1a", 0.2148, 0.144, 0.3088], ["O", "1a", 0.2825, 0.2472, 0.8786], ["O", "1a", 0.7888, 0.8629, 0.7025], ["O", "1a", 0.7382, 0.7039, 0.0953], ["O", "1a", 0.8313, 0.3641, 0.6438], ["O", "1a", 0.7713, 0.2083, 0.1083]], "relaxed_in": "r²SCAN", "starting_structure": "a calculated one from the Materials Project"}, "values": {"gap_slope_with_pressure_meV_per_GPa": 9.5, "gap_slope_with_log_volume_eV": -0.58, "least_direct_gap_slope_with_log_volume_eV": -1.75, "hydrostatic_bulk_modulus_GPa": 61.1}, "ground_state": {"method": "r²SCAN", "program": "dft", "energy_above_hull_meV_per_atom": 101, "band_gap_eV": 1.5, "band_gap_with_spin_orbit_eV": 1.45, "magnetic_order": "none"}, "notes_on_the_results": {"notes": ["With 2% less and more volume (steps of 0.02 in ln V), and the shape and atoms relaxed, the pressure changes by +1.24 and −1.20 GPa, which is a bulk modulus of 61.1 GPa. Each 1% of volume changes a by 0.50%, b by 0.14% and c by 0.19%, and the angles too.", "The r²SCAN gap changes by +13 meV when squeezed and by −10 meV when stretched, so dE/d ln V is −0.58 eV and dE/dP is 9.5 meV per GPa.", "The least direct gap changes by +36 meV when squeezed and by −35 meV when stretched, so its dE/d ln V is −1.75 eV and its dE/dP is 28.7 meV per GPa.", "A slope of under 1 eV in the volume is within the method's error, so even its sign is unsure.", "The remaining notes are on the crystal's structure and ground state.", "The crystal's relaxation moved far from the starting structure.", "Another structure of this formula, one from the Materials Project in space group P-1, lies 12 meV per atom below the crystal."]}, "run_times": {"this_property": ["r²SCAN relaxation in a fixed cell, 11 runs (13 atoms, 210 k-points): from 35 s (8 steps) to 68 s (7 steps) on 16 vCPUs (AMD EPYC), summing to 9.4 min.", "r²SCAN single point with band energies, 3 runs (13 atoms, 48 k-points): from 12 s (bands at 99 k-points) to 16 s (bands at 100 k-points) on 16 vCPUs (AMD EPYC), summing to 42 s.", "Together these used 2.7 vCPU-hours."]}}